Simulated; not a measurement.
{"formula": "Sr5Rh2Zn5", "space_group": "C2/m", "property": "Bader charges", "method": {"name": "r²SCAN, with Bader's analysis of the density", "program": "our DFT code", "known_error": "In our tests on over 100 crystals, our DFT code's and VASP's mean charges of an element differed by 0.01 e in the median, and by about 0.3 e at most, in perchlorates, where our DFT code's match a calculation with all the electrons."}, "notes": ["Sites are numbered by element in the order of the structure's list, and are given only where an element's atoms differ by 0.05 e or more.", "A Bader charge is not an oxidation state: in a salt it's usually smaller, and in an alloy it also counts how the atoms share the space.", "Our own script averages the atoms' charges, and gives any maximum of the density on a bond between two like atoms of a non-metal or metalloid to those atoms.", "Electrons between the atoms, as in an electride, count as an atom's unless the density has a maximum there."], "structure": {"cell": {"a": 16.401, "b": 4.258, "c": 12.076, "beta": 129.5}, "sites": [["Sr", "2a", 0, 0, 0], ["Sr", "4i", 0.3035, 0, 0.4212], ["Sr", "4i", 0.3835, 0, 0.1839], ["Rh", "4i", 0.3885, 0, 0.7413], ["Zn", "2c", 0, 0, 0.5], ["Zn", "4i", 0.0691, 0, 0.3201], ["Zn", "4i", 0.2948, 0, 0.8403]], "relaxed_in": "r²SCAN", "starting_structure": "a calculated one from the Alexandria database"}, "values": {"mean_charges_e": {"Sr": 1.29, "Rh": -1.38, "Zn": -0.74}, "charges_of_unlike_sites_e": {"Sr1": 1.33, "Sr2": 1.29, "Sr3": 1.27, "Zn1": -0.91, "Zn2": -0.46, "Zn3": -0.94}, "mean_basin_volumes_Å3": {"Sr": 21.7, "Rh": 29.7, "Zn": 31.5}}, "ground_state": {"method": "r²SCAN", "program": "our DFT code", "energy_above_hull_meV_per_atom": 48, "magnetic_order": "none"}, "run_times": {"this_property": ["Our DFT code, r²SCAN single point with Bader charges (12 atoms, 300 k-points): 13 s on 16 vCPUs (AMD EPYC)."]}}